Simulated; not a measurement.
{"formula": "TeSe", "space_group": "Pmmn", "property": "optical response and colour of a metal", "method": {"name": "r²SCAN+rVV10", "program": "dft", "known_error": "In our tests on 21 metals, its reflectance near 633 nm missed the measured one by 4 percentage points in the median, but by 19 to 28 in copper, TiN and AuAl₂, and in an earlier test by 38 in VN."}, "notes": ["The spectrum is that of independent particles, without local fields or spin–orbit coupling. The free electrons' damping isn't calculated, but taken as 0.1 eV. The transitions between bands are smeared by 0.1 eV, and their lifetimes, which would smooth peaks and dips, are left out.", "The lowest plasmon is taken as the first energy at which ε₁ rises through zero with an ε₂ under 2, or under 5 if that zero is sharp. The strongest peak of energy loss can lie far higher."], "caution": "Some of these results are doubtful; see the notes after them.", "values": {"unscreened_plasma_energy_of_free_electrons_eV": 2.37, "least_unscreened_plasma_energy_over_polarisations_eV": 0.46, "polarisation_of_plasmon_and_onset": "along a", "lowest_plasmon_eV": 5.58, "interband_onset_eV": null, "reflectance_percent": {"450 nm": 36, "550 nm": 42, "633 nm": 41, "650 nm": 41}, "permittivity_at_633_nm": {"ε1": 4.6, "ε2": 7.4}, "interband_ε2": {"0.5 eV": 32, "0.75 eV": 12, "1 eV": 5.6, "1.25 eV": 4.9, "1.5 eV": 5.0, "2 eV": 7.4, "3 eV": 7.0, "5 eV": 4.7}, "colour_CIELAB": {"L*": 70, "a*": -2, "b*": 6, "C*": 6}, "sunlight_absorbed_by_an_opaque_piece_percent": 56, "daylight_through_a_10_nm_film_percent": 43, "width_of_hyperbolic_range_eV": 1.21, "absorption_of_a_small_sphere_in_water_um2_per_um3": {"400 to 700 nm": 18, "700 to 1350 nm": 3.8}, "mean_interband_ε2_from_800_to_2500_nm": 9.1}, "structure": {"origin_choice": 2, "cell": {"a": 5.511, "b": 11.278, "c": 6.527}, "sites": [["Te", "2a", 0.25, 0.25, 0.0632], ["Te", "4e", 0.25, 0.5742, 0.2884], ["Se", "2b", 0.25, 0.75, 0.5325], ["Se", "4e", 0.25, 0.0809, 0.8077]], "relaxed_in": "r²SCAN+rVV10", "starting_structure": "a calculated one from the Alexandria database"}, "ground_state": {"method": "r²SCAN+rVV10", "program": "dft", "energy_above_hull_meV_per_atom": 131, "magnetic_order": "none"}, "notes_on_the_results": {"notes": ["A reflectance is a flat surface's at normal incidence, and the colour is that of its mirror reflection in daylight. They and ε are means over polarisations. The film is free-standing, and the sunlight is AM1.5G. The sphere is far smaller than the wavelength, and a value for a range is a mean over photon energy.", "The crystal is so anisotropic that the film is calculated from the whole tensor of ε, and not from its mean. The film's value is the daylight that passes through flat grains which are much wider than the wavelength, averaged over all their orientations, for unpolarised light that falls face on. A single crystal 10 nm thick would pass 38 to 48%, depending on its orientation. A film whose grains are far smaller than its thickness would pass 44%, by Bruggeman's effective medium. We haven't tested either model of the grains against a measured film, and grains of a size between them can give a value outside both.", "The free electrons' plasma energy is 2.37 eV (4.0 along a, 0.6 along b and 0.5 along c). The plasmon is given for light polarised along a, where the crystal conducts best. That polarisation's ε₁ first rises through zero at 3.21 eV, but with an ε₂ of 5.5 that is too damped to count as a plasmon. The lowest zero that is sharp, or has little loss, is the plasmon at 5.58 eV. By axis, the lowest plasmons are: 5.58 eV (a zero at 3.21 eV is too damped) along a, none under 8 eV along b and none under 8 eV (a zero at 4.82 eV is too damped) along c.", "Up to 8 eV, the mean ε₂ of the transitions between bands has a local peak of 10 at 3.5 eV. For light polarised along a, the ε₂ of the transitions between bands is already over 1 at 0.3 eV, the lowest energy that is looked at, so no onset is given. A clear window, in which it stays under 1 just above the plasmon, is looked for only where the plasmon lies under 5 eV.", "At 633 nm, by axis, ε is −6.6 + 9.9i along a, 12 + 6.1i along b and 8.9 + 6.2i along c. Depending on the polarisation, it reflects 60% along a, 33% along b and 31% along c, a contrast of 29 points.", "Between 0.5 and 5 eV, a small sphere of it in water absorbs with its most prominent peak at 4.92 eV, where its cross-section for each volume is 82 μm² per μm³ and ε is −1.6 + 3.0i for the polarisation that absorbs most. The sphere's plasmon needs ε₁ near −3.5 and a small ε₂.", "From 0.39 eV to 1.60 eV the crystal is hyperbolic: ε₁ is negative for one polarisation and positive for another, and in both larger in size than ε₂. The loss matters least at 1.04 eV, where ε is −38 + 12i along a, 11 + 1.9i along b and 10 + 2.8i along c. Its lower end is set by the negative ε₁, and just beyond it ε is −242 + 248i along a. Its upper end is set by the negative ε₁, and just beyond it ε is −8.7 + 8.7i along a.", "Local fields would change ε most for light polarised perpendicular to its chains. Its free electrons move almost only along one direction. Such a metal often opens a gap by a Peierls distortion, which needs a larger cell or less symmetry than the relaxation allows.", "The remaining notes are on the crystal's structure and ground state.", "The crystal's relaxation moved far from the starting structure.", "Another structure of this formula, one from the Materials Project in space group P1, lies 129 meV per atom below the crystal.", "The ground state's bands, in r²SCAN+rVV10, touch or overlap only slightly, and that functional can close a real gap."]}, "run_times": {"this_property": ["r²SCAN+rVV10 single point with independent-particle optics (12 atoms, 144 k-points, 72-point k-mesh for the optics, 204 bands, k·p interpolation between the k-points): 66 s on 16 vCPUs (AMD EPYC)."]}}